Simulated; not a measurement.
{"formula": "LaOCl", "space_group": "P4/nmm", "property": "the gap and the moments in a hybrid functional", "method": {"name": "a hybrid functional, starting from the crystal as relaxed in r²SCAN", "program": "dft", "settings": {"hybrid": "r2SCANh"}, "run_in": "r²SCANh", "as_run": ["The DFT code calculated the crystal as relaxed in r²SCAN, with no atom moved, in r²SCANh, which has 10% exact exchange at every range, with the rest of exchange and correlation from r²SCAN."], "in_general": "Bands and any moments are made self-consistent in the hybrid from the ground state's magnetic order, with atoms held and without spin–orbit coupling. The less a crystal screens, the more exact exchange it needs. In our tests against 125 nonmagnetic solids' measured gaps, HSE06 was mostly nearer where PBE0 gave under 5 eV, which averaged 0.5 too wide. PBE0 was nearer above. Beyond 6.5 eV both fell short. The DFT code gives the levels and the moments, and our own scripts find the band edges among them."}, "notes": ["The DFT code calculated the crystal as relaxed in r²SCAN, with no atom moved, in r²SCANh, which has 10% exact exchange at every range, with the rest of exchange and correlation from r²SCAN."], "values": {"band_gap_by_r²SCANh_in_eV": 5.47}, "structure": {"origin_choice": 2, "cell": {"a": 4.119, "c": 6.947}, "sites": [["La", "2c", 0.25, 0.25, 0.1744], ["O", "2a", 0.75, 0.25, 0], ["Cl", "2c", 0.25, 0.25, 0.6317]], "relaxed_in": "r²SCAN", "starting_structure": "a measured one from the Crystallography Open Database"}, "notes_on_the_results": {"notes": ["Band gap (r²SCANh): 5.47 eV, direct, at Γ. r²SCAN's own gap is 4.56 eV, and direct."]}, "run_times": {"this_calculation": ["r²SCANh single point with band energies (6 atoms, 75 k-points, bands at 7 k-points): 13 s on 16 vCPUs (Intel Xeon)."]}}